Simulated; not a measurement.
{"formula": "Zn3P2", "space_group": "P4_2/nmc", "property": "sound speeds, the Debye temperature, and rough estimates of the thermal conductivity", "method": {"name": "Christoffel's equation for sound, starting from the crystal as relaxed in PBE", "program": "dft", "run_in": "PBE", "by_quantity": ["Debye temperature, longitudinal speed of sound, transverse speed of sound: PBE, from the elastic constants"], "in_general": "The elastic constants, from strained cells in the ground state's own method, give the speeds and the Debye temperature. Cahill's model gives the conductivity of a glass, and Slack's formula a rough one for the crystal, with no scattering calculated and the anharmonicity guessed from Poisson's ratio. In our test on 51 measured crystals, with r²SCAN's elastic constants, Slack's was typically off by a factor of 2.6, either way. The ground state's own program gives the stresses. Our own scripts fit the elastic constants to them, and apply the published formulas."}, "structure": {"origin_choice": 2, "cell": {"a": 8.112, "c": 11.45}, "sites": [["Zn", "8g", 0.25, 0.0339, 0.136], ["Zn", "8g", 0.25, 0.5029, 0.3986], ["Zn", "8g", 0.25, 0.534, 0.8563], ["P", "4c", 0.75, 0.25, 0.0035], ["P", "4d", 0.25, 0.25, 0.4962], ["P", "8f", 0.0041, 0.9959, 0.25]], "relaxed_in": "PBE", "starting_structure": "a measured one from the Crystallography Open Database"}, "values": {"longitudinal_sound_speed_of_a_polycrystal_in_km/s": 4.9, "shear_sound_speed_of_a_polycrystal_in_km/s": 2.72, "Debye_mean_of_the_sound_speeds_in_km/s": 3.02, "highest_sound_speed_in_any_direction_in_km/s": 5.18, "lowest_sound_speed_in_any_direction_in_km/s": 2.42, "acoustic_impedance_of_a_polycrystal_in_MRayl": 22.3, "Debye_temperature_from_the_elastic_constants_in_K": 338, "least_lattice_thermal_conductivity_at_300_K_by_Cahill's_model_in_W/(m_K)": 0.75, "lattice_thermal_conductivity_at_300_K_by_Slack's_formula_in_W/(m_K)": 1.8}, "notes_on_the_results": {"notes": ["Sound, from the elastic constants by the DFT code's PBE: in a polycrystal 4.90 km/s lengthwise and 2.72 in shear, from a bulk modulus of 64.5 GPa, a shear modulus of 33.7 GPa and a density of 4.55 g/cm³. Its acoustic impedance is 22.3 MRayl.", "The three waves' speeds in km/s are 5.18, 2.80 and 2.42 along a; 4.64, 2.80 and 2.80 along c. Over all directions they range from 2.42 to 5.18.", "Debye temperature: 338 K, from a mean speed of 3.02 km/s, which is over the single crystal's directions and weights the slowest waves most.", "Cahill's model gives 0.75 W/(m K) at 300 K for the conductivity that its lattice would have as a glass, which is roughly the least that it could have.", "Slack's formula gives 1.8 W/(m K) at 300 K, for 40 atoms in the primitive cell and a Grüneisen parameter of 1.64, which is only guessed from Poisson's ratio, 0.28. No scattering of phonons was calculated."]}, "run_times": {"this_calculation": ["PBE relaxation in a fixed cell for the elastic constants, 5 runs (40 atoms, 486 k-points): from 37 s (1 step) to 11 min (5 steps) on 16 vCPUs (AMD EPYC), summing to 29 min.", "PBE single point for the elastic constants (40 atoms, 486 k-points): 26 s on 16 vCPUs (AMD EPYC).", "Together these used 7.8 vCPU-hours."]}}